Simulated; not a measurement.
{"fragment": "EtCp", "formula": "C7H9", "abbreviations": {"EtCp": "ethylcyclopentadienyl, C7H9"}, "face": "NiAl(110)", "about": "Part of a network of reactions for the thermal atomic layer deposition of NiAl on itself. The slab was cut from the crystal at rev-vdW-DF2's lattice (a = 2.881 Å), and is 6.2 Å thick, with its lowest 50% of atoms held and Al and Ni outermost. In rev-vdW-DF2 it had the lowest surface energy of 8 endings of 5 low-index faces that aren't polar, each in its smallest cell, at chemical potentials midway between those of the film's equilibria with its two neighbouring solids. In rev-vdW-DF2's tests of this slab with Cl, CO and an adatom, a finer k-mesh than the energies' moved an energy of adsorption by up to 0.02 eV (1.2%), a wider cell (where the site was the same) by 0.01 eV (1.1%), and more held layers by 0.04 eV (2.9%), where the percentages are of those energies' mean size.", "method": "Plane-wave PAW DFT. rev-vdW-DF2 made the structures and vibrations, from starts that learned potentials proposed, and r²SCAN+rVV10, optB88-vdW and RPBE are single points on those structures. optB88-vdW is close kin to rev-vdW-DF2, so their agreement shows little, and RPBE has no dispersion, so it binds large fragments too weakly. A star marks what is adsorbed. Each fragment is alone in its cell on a clean face, where a film that grows is crowded and rough. Energies are electronic, with no zero-point energy unless they say so. The slab is Al32Ni32, with its lowest 32 atoms held, in a cell of 0.94 nm² by 25 Å, with a dipole correction. Its k-mesh is 2×2 shifted for structures and 3×3 for energies, which are extrapolated from a Gaussian smearing of 0.2 eV. Each energy had a search for lower electronic states. rev-vdW-DF2's also tested for a magnet, and the other methods have spin only where it found one. Free molecules and solids were relaxed in rev-vdW-DF2 too, in cells and meshes of their own, and each method has one cutoff for them and the slab. Atoms count as bonded within 1.22 times the sum of their covalent radii plus 0.1 Å, and hollows of different stacking aren't told apart. Wavenumbers are with the slab held still, so by the reduced mass the stretch of a bond to one of its atoms is too low, by up to about half where that atom is much the lighter.", "search": "The learned potential PET-MAD relaxed 112 starts, which were made by docking it at random sites. It then tried 96 changes to the lowest. Another learned potential relaxed 144 more starts. DFT relaxed 5 of the proposed structures.", "known_errors": ["Against 9 binding energies of H, O and small molecules on Ru, Rh and Ir, derived from measurements, the mean absolute error was 0.33 eV (29% of the mean size) in rev-vdW-DF2, 0.49 (43%) in r²SCAN+rVV10, 0.33 (29%) in optB88-vdW and 0.29 (25%) in RPBE. In rev-vdW-DF2, all of them were too strong. RPBE's error is mostly that of NH₃ and two alkanes, which it binds too weakly or not at all. In rev-vdW-DF2, 7 differences between them of over 0.2 eV (0.61 on average) were 25% off, and 100% had the right sign. So rev-vdW-DF2 missed our pass mark (0.2 eV and 25%, with differences under 50% off and 85% right in sign). Trends between faces are barely tested. No measured case had a halogen, a precursor or a large ligand, or was on Mo or a compound.", "A random 75 early fragments were searched again, about three times as hard and from another seed. In rev-vdW-DF2 that found a state over 0.1 eV lower (3% of a mean formation energy) in 6 of them, by at most 0.8 eV. The larger ones among them had had about 50 to 65 starts on PET-MAD, where later ones have 112."], "formation_energy_eV": {"reaction": "7 CH4(g) → (EtCp)* + 9.5 H2(g)", "rev-vdW-DF2": 6.43, "r²SCAN+rVV10": 7.13, "optB88-vdW": 6.51, "RPBE": 8.69, "range": "2.26 eV, 31% of their mean size (0.70 eV without RPBE)", "signs": "agree"}, "in_rev-vdW-DF2": {"bonded": "C to 1 Al; C to 1 Ni (×2); C to 1 Al and 1 Ni (×2)", "bonds_to_the_slab_Å": {"C8–Al(s)": [2.16], "C9–Ni(s)": [2.15], "C11–Ni(s)": [2.18], "C11–Al(s)": [2.49], "C13–Ni(s)": [2.18], "C13–Al(s)": [2.48], "C15–Ni(s)": [2.15]}, "own_bonds_Å": {"C1–C5": 1.53, "C5–C8": 1.52, "C8–C9": 1.47, "C9–C11": 1.44, "C11–C13": 1.49, "C8–C15": 1.47, "C13–C15": 1.44}, "bader_charge_e": -0.91, "bader_charges_e": {"C1": 0.03, "C5": 0.07, "C8": -0.39, "C9": -0.14, "C11": -0.25, "C13": -0.25, "C15": -0.14}, "work_function_eV": {"clean": 4.89, "with_it": 3.99}, "d_band_centre_of_the_bonded_atoms_when_clean_eV": -1.53, "largest_move_of_a_slab_atom_Å": 0.22, "wavenumbers_cm-1": "58 70 106 124 138 179 204 228 288 336 388 560 584 617 746 759 765 768 807 873 881 927 944 975 1021 1022 1032 1145 1176 1228 1264 1292 1297 1332 1353 1359 1422 1443 1450 2918 2938 2949 3005 3006 3062 3069 3078 3081", "poses_and_their_eV_above_it_on_the_structures_mesh": [["C to 1 Al; C to 1 Ni (×2); C to 1 Al and 1 Ni (×2)", 0.0], ["C to 1 Al (×2); C to 1 Ni", 0.0], ["C to 1 Ni (×2); C to 1 Al and 1 Ni (×2); C to 1 Al", 0.02], ["C to 1 Ni (×2); C to 1 Al and 1 Ni; C to 1 Al", 0.07]], "structure_Å": "C1 0.00 0.00 4.49; H2 0.73 -0.52 5.13; H3 0.03 1.07 4.74; H4 -1.00 -0.38 4.75; C5 0.32 -0.23 3.00; H6 1.34 0.12 2.77; H7 0.32 -1.31 2.78; C8 -0.68 0.47 2.09; C9 -2.07 0.02 2.00; H10 -2.39 -0.94 2.41; C11 -2.94 1.15 1.90; H12 -3.95 1.16 2.33; C13 -2.09 2.37 1.90; H14 -2.43 3.31 2.33; C15 -0.72 1.93 2.00; H16 0.07 2.56 2.41; Al(s) -0.19 0.12 0.02; Ni(s) -2.85 0.10 0.00; Al(s) -3.59 2.52 -0.07; Ni(s) -1.06 2.63 0.00"}, "run_times": ["a search for a fragment's poses with the learned potential PET-MAD (80 atoms): 451 s on 16 vCPUs (AMD EPYC).", "relaxations with a learned potential, and not DFT (80 atoms): 24 s on one shared H100.", "rev-vdW-DF2 relaxation of a slab, 6 runs (64 to 80 atoms): 23 to 141 s each on 16 vCPUs (AMD EPYC).", "rev-vdW-DF2 single point on a slab, with a search for lower electronic states, 4 runs (64 to 80 atoms): 12 to 204 s each on 16 vCPUs (AMD EPYC).", "r²SCAN+rVV10 single point on a slab, with a search for lower electronic states, 2 runs (64 to 80 atoms): 68 to 154 s each on 16 vCPUs (AMD EPYC).", "optB88-vdW single point on a slab, with a search for lower electronic states, 2 runs (64 to 80 atoms): 25 to 43 s each on 16 vCPUs (AMD EPYC).", "RPBE single point on a slab, with a search for lower electronic states, 2 runs (64 to 80 atoms): 17 to 27 s each on 16 vCPUs (AMD EPYC).", "rev-vdW-DF2 force constants of an adsorbate by finite differences in the DFT code, 3 runs (80 atoms): 275 to 366 s each on 16 vCPUs (AMD EPYC)."]}